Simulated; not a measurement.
{"title": "Selective deposition: binding and first reactions of AcOH [acetic acid] on amorphous WO₃ with 4.1 OH per nm² (a model of tungsten's native oxide)", "notation": "A star marks what is bound to the surface. OAc is acetato.", "series": [{"series": "Selective deposition: AcOH [acetic acid] on each surface", "what_changes": "the surface"}, {"series": "Selective deposition: each inhibitor on amorphous WO₃ with 4.1 OH per nm² (a model of tungsten's native oxide)", "what_changes": "the inhibitor"}], "method": {"slab": "The slab is a free film of fixed area, which a learned potential quenched from the melt, gave three split water molecules on top, and annealed. r²SCAN+rVV10 then relaxed it, and found no lower form in three anneals of 2 ps from 700 K. Its lower part is held, and its back is bare. For this record DFT relaxed all but the 41 held atoms of the slab's 105 (W₂₄H₆O₇₅), in a periodic cell of 13.00 by 13.00 Å at 120° (1.46 nm²) that is 30 Å high.", "dft": "Plane-wave PAW DFT, with a cutoff of 540 eV (around which the plane waves fade out), the Γ point alone, Gaussian smearing of 0.01 eV and a dipole correction. Each gas is one molecule in a box, at the same cutoff. Structures were converged on r²SCAN+rVV10's own forces, to 0.03 eV/Å unless a doubt says otherwise, by our optimiser, in which a learned potential only chooses the next point. Each energy is then a single point with a search for lower electronic states, magnetic ones included. The values in HSE06-D3(BJ), optB88-vdW, rev-vdW-DF2 and ωB97M-V are such single points on r²SCAN+rVV10's structures, and not those methods' own minima or saddles.", "search_for_poses": "Poses of the whole molecule were proposed by the learned potential PET-MAD-S 1.6.0 and another learned potential, from 240 starts and by brief heating. DFT relaxed 7 of the lowest. The bound state is the lowest that stayed whole, of those and of the reactions' own starts, and a lower one may exist.", "search_for_reactions": "The sorts of reaction were chosen by rule, from the molecule's groups and the face's sites. Each was searched with the potential PET-MAD (PET-MAD-S 1.6, learned from r²SCAN without spin), with D3(BJ) added, from many docked starts at a few sites of each kind and from the lowest poses, by climbing from half-made bonds and by driving them. A second search with a learned potential proposed further paths. DFT followed the likeliest paths of the likeliest sorts, going by their tops and by how firmly their products are held. A product is its own path's, where one was joined, and a lower one may lie at another site. A saddle has a negative curvature in DFT, and was followed down on both sides unless its outcome says otherwise. No barrier was searched for between the gas, the bound state and a path's own start. A lower path, or another reaction altogether, may exist.", "warnings": "The optimiser's points go through the program's interface for dynamics, which can warn of a trajectory's energy whenever the search jumps to an unrelated structure. A real change of electronic state at a given structure shows against its single point, and is then listed as a doubt.", "states": "All of these are r²SCAN+rVV10's, unless a key names another method. An atom's number is its place in the cell, and a bonded neighbour is any atom within about 1.3 times the sum of the covalent radii, which at a saddle can be a mere contact. Energies count from the surface before the step, with any arriving gas far away. An imaginary wavenumber is from DFT's curvature along a direction that the optimiser's model gave, so its size is a lower limit. A slab's gap and edges are those of the whole thin slab at its k-points, surface states and underside included, so they aren't the material's own. Where a molecule has no bound empty level, its LUMO is a state of its box. The dipole is the whole cell's, and is positive where its positive end is on top. Lists of vibrations hold the other atoms still, and so can give a smaller imaginary one. Positions are those of the molecule and the atoms that hold it, with the vacuum along +z."}, "known_errors": ["This method's transition states missed our check against measurements: r²SCAN+rVV10 put 18 of 19, mostly of small molecules on silicon and metals, lower against the gas than experiments do, and was off by 0.38 eV on average (76% of their mean size, or 3.7 decades in a rate at 250 °C), and rev-vdW-DF2 by 0.30 eV (59%). A second check judged r²SCAN+rVV10's mean errors by pass marks that we fixed beforehand. Its measurements are mostly of small molecules, and its desorptions mostly of weakly bound ones, near 200 K. The 55 free-energy barriers to desorption from metals were 22% off, mostly too high, which passes, but is no better than guessing one value for all (rev-vdW-DF2 was 30% off, mostly too low, and misses). Without Au and Ag r²SCAN+rVV10's error is 32%, which would miss. The 31 on bare oxides and graphite were 18% off, which passes (rev-vdW-DF2 was 29% off, and misses). The 20 prefactors of desorption were 1.5 decades off, mostly too high, which only just passes, but is no better than guessing one value for all. The 16 free-energy barriers to a first reaction on metals were 26% off, mostly too low, which misses (rev-vdW-DF2 was 26% off, mostly too low, and misses). The 14 free-energy barriers to a layer's decomposition on metals were 51% off, mostly too high, which misses, and is no better than guessing one value for all (rev-vdW-DF2 was 50% off, and misses). The worst was four times too high, in a perfect layer that left its fragments no free site, and 3 more layers gave no value. The 10 chances that a precursor reacts at a collision were 4.2 decades off, too high in 8, which misses, and is no better than guessing one value for all (rev-vdW-DF2 was 4.0 decades off, too high in 8, and misses). About half of those references are our estimates from the dose that saturates a face, whereas the calculation is for its best site. The 12 chances that H₂ or CH₄ reacts at a collision with a metal were 1.6 decades off, too high in 12, which passes (rev-vdW-DF2 was 1.0 decades off, too high in 10, and passes). The 43 full layers' densities were 27% off, which misses. On metals the outcome was right for 42 of 43 molecules that react on heating, and 18 of 27 that leave whole, which misses. Another 5 of its slowest cases hadn't ended. No rate was checked for a precursor of Mo, Ru or Hf, on a native oxide, or for any precursor on a layer.", "In r²SCAN+rVV10, 39 bound states moved by 0.02 eV on average (1% of the binding), and by 0.2 eV at most. The tops of 34 fastest reactions moved by 0.11 eV (11% of the barrier): four were lower by 0.1 to 0.5 eV, and three were higher, the worst by 0.8 and 1.2 eV. Once a slower reaction's top fell by 0.5 eV, which made it the fastest. Both searches share their potentials and their rules for sites, so they can miss the same path.", "Outside the rates, energies are electronic ones, extrapolated to no smearing, with no zero-point, thermal or entropy terms and no spin–orbit coupling. They hold for this slab and coverage, and the slab's size wasn't varied for this case.", "The face is one ideal slab, without steps, defects or impurities other than any that its description names, and it carries one such molecule in each cell.", "These are calculated steps on ideal slabs, and no forecast of whether or where a film grows, even where the methods agree. A rule that we built on such steps called 22 of 50 published cases of selective deposition rightly (44%), where always saying “no selectivity” gets 25."], "doubts": ["This is one patch of 1.5 nm² of one glass, whose sites differ from each other and from other patches'. All of its W is W(VI), where a real native oxide has lower oxides and the metal beneath it, which can take or give electrons.", "Some of these results are doubtful; see the notes after them."], "binding": {"value": {"quantity": "adsorption energy, which is negative where it binds. With its sign turned it's the barrier to desorption, if none lies in the way of adsorption", "eV": {"r²SCAN+rVV10": -1.14, "HSE06-D3(BJ)": -0.98, "optB88-vdW": -1.19, "rev-vdW-DF2": -1.04, "ωB97M-V": -1.08}, "agreement": "The slab's 5 methods with dispersion agree on the sign, and span 0.21 eV, or 18% of r²SCAN+rVV10's value."}, "relaxed_poses_above_the_lowest_in_r²SCAN+rVV10_eV": "0.00, 0.08, 0.09, 0.17, 0.21, 0.24, 0.24. These are the relaxations' own energies, before any search for a lower magnetic state.", "held_by": "2 hydrogen bonds between its O and the face's H and 1 hydrogen bond between its H and the face's O", "shortest_distances_Å": {"its O to the face's H": 1.64, "its H to the face's O": 1.75}, "states": {"the surface alone": {"bonded_neighbours_Å": {"O74": "W29 1.69", "H102": "O56 0.98"}, "bader_charges_e": {"O74": -0.84, "H102": 0.65}, "gap_eV": {"r²SCAN+rVV10": 2.83, "HSE06-D3(BJ)": 3.83}, "band_edges_from_the_vacuum_eV": {"r²SCAN+rVV10": {"highest_filled": -8.19, "lowest_empty": -5.36}, "HSE06-D3(BJ)": {"highest_filled": -8.97, "lowest_empty": -5.14}}, "dipole_e_Å": 0.36}, "the free molecule": {"bonded_neighbours_Å": {"O108": "C107 1.20", "H113": "O109 0.97"}, "bader_charges_e": {"O108": -1.23, "H113": 0.59}, "homo_lumo_gap_eV": {"r²SCAN+rVV10": 6.05, "HSE06-D3(BJ)": 7.23}}, "the bound molecule": {"bonded_neighbours_Å": {"O74": "W29 1.72", "H102": "O56 1.01", "O108": "C107 1.23", "H113": "O109 0.99"}, "bader_charges_e": {"O74": -0.95, "H102": 0.67, "O108": -1.25, "H113": 0.65, "sum over the atoms from the gas": 0.05}, "gap_eV": {"r²SCAN+rVV10": 2.85, "HSE06-D3(BJ)": 3.85}, "dipole_e_Å": 0.63}}, "vibrations": {"method": "r²SCAN+rVV10, harmonic, with imaginary wavenumbers written as negative", "moving_atoms": "C2H6O3", "zero_point_energy_less_the_reactants_eV": 0.05, "wavenumbers_per_cm": [3387, 3327, 3168, 3111, 3042, 2862, 1701, 1467, 1449, 1410, 1359, 1305, 1059, 1020, 982, 954, 935, 922, 859, 837, 794, 632, 591, 465, 286, 240, 164, 145, 124, 110, 94, 85, 66]}, "positions_Å": "W29 8.37 9.78 15.60; O56 10.37 3.84 16.51; O74 9.32 9.48 17.00; H102 10.98 4.50 16.95; C106 12.37 8.02 17.78; C107 11.57 6.81 17.44; O108 12.05 5.68 17.34; O109 10.28 6.95 17.26; H110 11.97 8.48 18.68; H111 12.30 8.74 16.97; H112 13.42 7.75 17.94; H113 10.00 7.90 17.30"}, "notes_on_the_binding": ["HSE06-D3(BJ)'s values are less sure, since the program warned of the surface alone and the bound molecule (dispersion reference change)."], "reactions": [{"sort": "condensation of its O–H with the face's O–H group", "equation": "OH* + AcOH → OAc* + H₂O", "outcome": "DFT's search first gave no path. All the structures that it had calculated, on any proposed path, were then linked to their near neighbours. The top that is given is the highest structure on the lowest such chain from the whole molecule to a product of this sort, perhaps at another site. That product lies at about -0.7 eV in r²SCAN+rVV10, but the products that are given are the first search's. Any doubts or notes on a saddle or a path are the first search's.", "doubts": ["Its top is the highest structure on the lowest way through all that DFT's search calculated, and may be no true saddle."], "values": [{"quantity": "barrier, from the bound molecule to the approximate top", "eV": {"r²SCAN+rVV10": 1.48, "HSE06-D3(BJ)": 1.57, "optB88-vdW": 1.5, "rev-vdW-DF2": 1.47, "ωB97M-V": 1.63}, "agreement": "The slab's 5 methods with dispersion span 0.16 eV, or 11% of r²SCAN+rVV10's value."}, {"quantity": "energy of the approximate top, from the reactants apart", "eV": {"r²SCAN+rVV10": 0.34, "HSE06-D3(BJ)": 0.59, "optB88-vdW": 0.31, "rev-vdW-DF2": 0.43, "ωB97M-V": 0.55}, "agreement": "The slab's 5 methods with dispersion agree on the sign, and span 0.28 eV, or 82% of r²SCAN+rVV10's value."}, {"quantity": "reaction energy with the by-product in the gas, from the reactants apart", "eV": {"r²SCAN+rVV10": -0.18, "HSE06-D3(BJ)": -0.13, "optB88-vdW": -0.26, "rev-vdW-DF2": -0.17, "ωB97M-V": -0.18}, "agreement": "The slab's 5 methods with dispersion agree on the sign, and span 0.13 eV, or 72% of r²SCAN+rVV10's value."}], "notes": ["HSE06-D3(BJ)'s values are less sure, since the program warned of the surface before the step, the surface after the step and the approximate top (dispersion reference change)."], "states": [{"state": "the approximate top", "lengths_Å": {"H113–O56": 1.11, "W73–O108": 2.21, "O109–H113": 1.32, "W73–O56": 2.27}, "bonded_neighbours_Å": {"O56": "H102 0.98, H113 1.11, W73 2.27", "W73": "O38 1.76, O8 1.83, O90 1.94, O79 1.97, O7 2.19, O108 2.21, O56 2.27", "O108": "C107 1.30, W73 2.21", "O109": "C107 1.25", "H113": "O56 1.11"}, "bader_charges_e": {"O56": -1.23, "W73": 3.14, "O108": -1.23, "O109": -1.21, "H113": 0.65}, "gap_eV": {"r²SCAN+rVV10": 2.64, "HSE06-D3(BJ)": 3.71}, "dipole_e_Å": 0.45}, {"state": "the surface after the step", "is": "a minimum", "lengths_Å": {"W73–O109": 1.96}, "bonded_neighbours_Å": {"W73": "O38 1.76, O8 1.83, O90 1.89, O109 1.96, O79 2.00, O7 2.02", "O109": "C107 1.33, W73 1.96"}, "bader_charges_e": {"W73": 3.17, "O109": -1.19}, "gap_eV": {"r²SCAN+rVV10": 2.53, "HSE06-D3(BJ)": 3.64}, "band_edges_from_the_vacuum_eV": {"r²SCAN+rVV10": {"highest_filled": -7.62, "lowest_empty": -5.09}, "HSE06-D3(BJ)": {"highest_filled": -8.51, "lowest_empty": -4.87}}, "dipole_e_Å": 0.59}], "vibrations_at_its_top": {"method": "r²SCAN+rVV10, harmonic, with imaginary wavenumbers written as negative", "moving_atoms": "C2H6O3", "zero_point_energy_less_the_reactants_eV": -0.01, "wavenumbers_per_cm": [3499, 3488, 3164, 3101, 3035, 1783, 1617, 1549, 1464, 1443, 1390, 1345, 1184, 1056, 1020, 925, 923, 828, 757, 694, 616, 519, 463, 447, 346, 283, 235, 209, 110, 96, 67, 36, -30]}, "positions_Å": {"the approximate top": "O7 12.37 4.17 14.40; O8 9.67 5.46 14.59; O38 8.70 2.99 14.33; O56 9.52 2.91 16.71; W73 10.25 3.73 14.72; O79 11.08 1.94 14.84; O90 10.61 3.76 12.82; H102 10.22 2.36 17.12; C106 11.43 6.57 17.91; C107 10.72 5.35 17.42; O108 11.27 4.74 16.41; O109 9.67 4.96 17.96; H110 11.42 7.32 17.13; H111 12.48 6.33 18.12; H112 10.95 6.95 18.81; H113 9.44 3.81 17.36", "the surface after the step": "O7 12.21 4.07 14.62; O8 9.71 5.44 14.53; O38 8.66 2.88 14.46; W73 10.23 3.68 14.60; O79 10.96 1.83 14.86; O90 10.59 3.70 12.74; C106 10.56 4.65 18.76; C107 10.92 4.79 17.32; O108 11.67 5.66 16.89; O109 10.35 3.88 16.55; H110 9.48 4.81 18.86; H111 11.11 5.36 19.36; H112 10.75 3.62 19.08"}}, {"sort": "scission of its O–H bond", "equation": "AcOH → OAc* + H*, by O–H scission", "outcome": "DFT joined no sound path from the reactants to the product. A proposed top converged to a saddle, which wasn't followed down.", "doubts": ["Some of these results are doubtful; see the notes after them."], "values": [{"quantity": "barrier, from the bound molecule to the highest saddle", "eV": {"r²SCAN+rVV10": 0.82, "HSE06-D3(BJ)": 0.79, "optB88-vdW": 0.85, "rev-vdW-DF2": 0.86, "ωB97M-V": 0.89}, "agreement": "The slab's 5 methods with dispersion span 0.10 eV, or 12% of r²SCAN+rVV10's value."}, {"quantity": "energy of the highest saddle, from the reactants apart", "eV": {"r²SCAN+rVV10": -0.32, "HSE06-D3(BJ)": -0.19, "optB88-vdW": -0.34, "rev-vdW-DF2": -0.18, "ωB97M-V": -0.19}, "agreement": "The slab's 5 methods with dispersion agree on the sign, and span 0.16 eV, or 50% of r²SCAN+rVV10's value."}, {"quantity": "reaction energy with all the products on the surface, from the reactants apart", "eV": {"r²SCAN+rVV10": -0.91, "HSE06-D3(BJ)": -0.65, "optB88-vdW": -0.88, "rev-vdW-DF2": -0.74, "ωB97M-V": -0.82}, "agreement": "The slab's 5 methods with dispersion agree on the sign, and span 0.26 eV, or 29% of r²SCAN+rVV10's value."}], "notes": ["HSE06-D3(BJ)'s values are less sure, since the program warned of the surface before the step, the surface after the step and the saddle (dispersion reference change)."], "states": [{"state": "the saddle", "lengths_Å": {"H113–O74": 0.97, "O109–W29": 2.86, "O109–H113": 2.11, "O74–W29": 1.86}, "imaginary_wavenumber_per_cm": 112, "bonded_neighbours_Å": {"W29": "O18 1.78, O63 1.81, O26 1.84, O74 1.86, O108 2.06", "O74": "H113 0.97, W29 1.86", "O109": "C107 1.24", "H113": "O74 0.97"}, "bader_charges_e": {"W29": 3.12, "O74": -1.09, "O109": -1.24, "H113": 0.63}, "gap_eV": {"r²SCAN+rVV10": 2.13, "HSE06-D3(BJ)": 3.25}, "dipole_e_Å": 0.66}, {"state": "the surface after the step", "is": "a minimum", "energy_eV": -0.91, "lengths_Å": {"H113–O63": 0.98, "O109–W29": 2.11, "O109–H113": 2.58, "O63–W29": 2.3}, "bonded_neighbours_Å": {"W29": "O74 1.69, O26 1.82, O18 1.83, O109 2.11, O108 2.15, O63 2.30, C107 2.52", "O63": "H113 0.98, W69 2.06, W29 2.30", "O109": "C107 1.28, W29 2.11", "H113": "O63 0.98"}, "bader_charges_e": {"W29": 3.04, "O63": -1.24, "O109": -1.19, "H113": 0.62, "sum over the atoms from the gas": 0.07}, "gap_eV": {"r²SCAN+rVV10": 2.83, "HSE06-D3(BJ)": 3.83}, "band_edges_from_the_vacuum_eV": {"r²SCAN+rVV10": {"highest_filled": -7.78, "lowest_empty": -4.95}, "HSE06-D3(BJ)": {"highest_filled": -8.56, "lowest_empty": -4.73}}, "dipole_e_Å": 0.69, "other_bonds_since_the_reactants": "W29–C107 and W29–O108 formed"}], "notes_on_the_results": {"doubts": ["Its saddle is DFT's version of a proposed path's top, and wasn't joined to the reactants and the product, so a higher one may lie on the way."]}}], "rates": {"about": "Rates are by transition-state theory, from each named method's energies on r²SCAN+rVV10's structures, with a value for each temperature. The spread is the range of the methods' logarithms. rev-vdW-DF2 and optB88-vdW are close kin, so their agreement shows little. Gases are ideal, with their translation, rigid rotation, symmetry number and spin. Calculated vibrations are r²SCAN+rVV10's harmonic ones, of the whole molecule and of the surface's light atoms that it engages. A small imaginary one counts as real, and any under 50 cm⁻¹ is raised to that. Estimated vibrations come from a rule of ours, which turns a gas's rigid motions into soft vibrations and is fitted to calculated ones, so their prefactors are only typical ones. On 919 calculated states, most of them outside that fit, it misses the free energy's thermal part by 12% on average (about 13-fold in a rate at 280 °C), and by far more with bulky ligands, so it's shifted to match a like calculated state where there is one. Every site is taken to cover 0.2 nm², to match the calculated one, to ignore its neighbours and to trap each molecule that strikes it while it's empty. Desorption follows from that by detailed balance. “At once” marks a constant over kT/h, about 10¹³ s⁻¹, where this theory fails and no spread is given. A reaction's rate is how fast an unreacted site is converted for good, if that were its only reaction. A product can fall back until its by-product leaves, or until a further step uses it up, which is assumed to take a second. Only the time that a site spends unreacted is counted, so a rate can exceed that step's. The rate includes the wait for a molecule, so it can't exceed the collisions, and methods that all reach that limit may still differ on the barrier. Tunnelling, other conformers and a weakly bound molecule's free gliding are left out, so the spread isn't the whole error. These are single steps on an ideal face, and not rates of growth.", "celsius": [150, 250, 350, 450], "gas_pressure_Pa": 10, "log10_collisions_with_a_site_per_second": [4.5, 4.5, 4.4, 4.4], "the_whole_molecule": {"vibrations": "calculated", "entropy_of_adsorption_J_per_mol_K_at_250_C_and_1_bar": -181, "desorption": {"log10_prefactor_per_second_at_250_C": 17.7, "arrhenius_activation_energy_eV_at_250_C": {"r²SCAN+rVV10": 1.04, "rev-vdW-DF2": 0.94, "optB88-vdW": 1.1, "HSE06-D3(BJ)": 0.88, "ωB97M-V": 0.98}, "log10_rate_constant_per_second": {"r²SCAN+rVV10": [5.2, 7.6, 9.2, 10.4], "rev-vdW-DF2": [6.4, 8.6, 10.0, 11.1], "optB88-vdW": [4.6, 7.1, 8.8, 10.0], "HSE06-D3(BJ)": [7.1, 9.2, 10.5, 11.5], "ωB97M-V": [6.0, 8.2, 9.7, 10.8], "spread": [2.5, 2.1, 1.7, 1.5]}}, "log10_share_of_sites_taken_if_it_did_not_react": {"r²SCAN+rVV10": [-0.8, -3.2, -4.8, -6.0], "rev-vdW-DF2": [-1.9, -4.1, -5.6, -6.7], "optB88-vdW": [-0.3, -2.6, -4.4, -5.6], "HSE06-D3(BJ)": [-2.6, -4.7, -6.1, -7.1], "ωB97M-V": [-1.5, -3.7, -5.3, -6.4], "spread": [2.3, 2.1, 1.7, 1.5]}}, "reactions": [{"equation": "OH* + AcOH → OAc* + H₂O", "note": "An approximate top stands in for its transition state, so its rate is rough.", "vibrations": "calculated", "over_its_transition_state_from_the_bound_molecule": {"log10_prefactor_per_second_at_250_C": 12.4, "arrhenius_activation_energy_eV_at_250_C": {"r²SCAN+rVV10": 1.42, "rev-vdW-DF2": 1.41, "optB88-vdW": 1.44, "HSE06-D3(BJ)": 1.51, "ωB97M-V": 1.57}, "log10_rate_constant_per_second": {"r²SCAN+rVV10": [-4.5, -1.3, 0.9, 2.5], "rev-vdW-DF2": [-4.4, -1.2, 1.0, 2.6], "optB88-vdW": [-4.8, -1.5, 0.7, 2.3], "HSE06-D3(BJ)": [-5.6, -2.2, 0.2, 1.9], "ωB97M-V": [-6.3, -2.7, -0.3, 1.4], "spread": [1.9, 1.5, 1.3, 1.2]}}, "log10_chance_that_a_colliding_molecule_reacts_before_it_leaves": {"r²SCAN+rVV10": [-9.8, -8.9, -8.3, -7.9], "rev-vdW-DF2": [-10.8, -9.8, -9.1, -8.5], "optB88-vdW": [-9.4, -8.6, -8.1, -7.7], "HSE06-D3(BJ)": [-12.7, -11.3, -10.3, -9.6], "ωB97M-V": [-12.3, -11.0, -10.0, -9.3], "spread": [3.3, 2.7, 2.2, 1.9]}, "log10_rate_per_site_per_second_if_it_were_the_only_reaction": {"r²SCAN+rVV10": [-5.3, -4.5, -3.9, -3.5], "rev-vdW-DF2": [-6.3, -5.3, -4.6, -4.1], "optB88-vdW": [-5.2, -4.2, -3.7, -3.3], "HSE06-D3(BJ)": [-8.2, -6.8, -5.9, -5.2], "ωB97M-V": [-7.8, -6.5, -5.6, -4.9], "spread": [3.0, 2.6, 2.2, 1.9]}}, {"equation": "AcOH → OAc* + H*, by O–H scission", "note": "By r²SCAN+rVV10 at 150 °C its product mostly falls back, so its rate rests on the assumed further step, and would be higher if that is quicker.", "vibrations": "calculated and estimated", "over_its_transition_state_from_the_bound_molecule": {"log10_prefactor_per_second_at_250_C": 14.1, "arrhenius_activation_energy_eV_at_250_C": {"r²SCAN+rVV10": 0.89, "rev-vdW-DF2": 0.92, "optB88-vdW": 0.92, "HSE06-D3(BJ)": 0.85, "ωB97M-V": 0.96}, "log10_rate_constant_per_second": {"r²SCAN+rVV10": [3.5, 5.5, 6.9, 7.9], "rev-vdW-DF2": [3.1, 5.2, 6.6, 7.6], "optB88-vdW": [3.2, 5.2, 6.6, 7.7], "HSE06-D3(BJ)": [3.9, 5.8, 7.1, 8.1], "ωB97M-V": [2.7, 4.8, 6.3, 7.4], "spread": [1.2, 1.0, 0.8, 0.7]}}, "log10_reverse_rate_constant_per_second": {"r²SCAN+rVV10": [5.7, 7.1, 8.1, 8.8], "rev-vdW-DF2": [6.1, 7.4, 8.4, 9.1], "optB88-vdW": [6.3, 7.6, 8.5, 9.2], "HSE06-D3(BJ)": [7.2, 8.4, 9.1, 9.7], "ωB97M-V": [5.2, 6.7, 7.7, 8.5], "spread": [2.0, 1.7, 1.4, 1.2]}, "log10_rate_of_first_reaching_its_product_per_site_per_second": {"r²SCAN+rVV10": [2.7, 2.4, 2.1, 1.9], "rev-vdW-DF2": [1.2, 1.0, 1.0, 1.0], "optB88-vdW": [2.8, 2.6, 2.3, 2.1], "HSE06-D3(BJ)": [1.3, 1.1, 1.1, 1.0], "ωB97M-V": [1.2, 1.1, 1.0, 1.0], "spread": [1.6, 1.6, 1.3, 1.1]}, "log10_rate_per_site_per_second_if_it_were_the_only_reaction": {"r²SCAN+rVV10": [-3.0, -4.8, -6.0, -6.9], "rev-vdW-DF2": [-4.9, -6.4, -7.4, -8.1], "optB88-vdW": [-3.5, -5.0, -6.2, -7.1], "HSE06-D3(BJ)": [-5.9, -7.2, -8.1, -8.7], "ωB97M-V": [-4.0, -5.6, -6.7, -7.5], "spread": [2.9, 2.4, 2.1, 1.8]}}]}, "notes_on_the_results": {"doubts": ["D3's coefficients for W switch near these structures, by a step of about 0.13 eV for each such atom, so HSE06-D3(BJ)'s values are less sure."]}, "run_times": ["placing of the adsorbate's starts, by geometry alone: 3 s on 4 vCPUs (AMD EPYC).", "relaxations with a learned potential, and not DFT, 2 runs (113 atoms): 2 to 17 s each on one shared H100.", "anneals by molecular dynamics, and relaxations with a learned potential, and not DFT, 3 runs (110 to 113 atoms): 19 to 63 s each on one shared H100.", "search for poses with the learned potential PET-MAD-S 1.6.0 and D3 (113 atoms): 1,859 s on 16 vCPUs (AMD EPYC).", "r²SCAN+rVV10 relaxation, with the learned potential PET-MAD choosing the steps, 17 runs (105 to 113 atoms): 40 to 378 s each on 16 vCPUs (AMD EPYC, Intel Xeon).", "r²SCAN+rVV10 single point, with a search for lower electronic states, 17 runs (105 to 113 atoms): 77 to 249 s each on 16 vCPUs (AMD EPYC, Intel Xeon).", "r²SCAN+rVV10 relaxation of a molecule in the DFT code, with the learned potential PET-MAD choosing the steps, 2 runs (3 to 8 atoms): 23 to 34 s each on 8 vCPUs (AMD EPYC).", "r²SCAN+rVV10 single point of a molecule in the DFT code, with a search for lower electronic states, 2 runs (3 to 8 atoms): 25 to 31 s each on 8 vCPUs (AMD EPYC).", "search for the step's paths with the learned potential PET-MAD and D3(BJ), 2 runs (113 atoms): 4,632 to 8,206 s each on 16 vCPUs (AMD EPYC).", "first guesses at the step's saddles with the learned potential PET-MAD and D3(BJ), 2 runs (113 atoms): 413 to 542 s each on 16 vCPUs (AMD EPYC).", "searches for saddles and their ends with a learned potential, and not DFT, 6 runs (113 atoms): 34 to 563 s each on one shared H100.", "turning groups about their bonds, with no energies, 2 runs: 2 to 3 s each on 4 vCPUs (AMD EPYC, Intel Xeon).", "checks of the proposed structures with the learned potential PET-MAD and D3(BJ), 2 runs (113 atoms): 294 to 350 s each on 8 vCPUs (AMD EPYC, Intel Xeon).", "r²SCAN+rVV10 search for saddles and their ends in the DFT code, with the learned potential PET-MAD choosing the steps, 2 runs (113 atoms): 11,313 to 12,043 s each on 16 vCPUs (AMD EPYC).", "search for the lowest product with the learned potential PET-MAD and D3(BJ), 2 runs (113 atoms): 626 to 814 s each on 16 vCPUs (AMD EPYC, Intel Xeon).", "r²SCAN+rVV10 search near a path's top in the DFT code, with the learned potential PET-MAD choosing the steps, 3 runs (113 atoms): 238 to 990 s each on 16 vCPUs (AMD EPYC).", "r²SCAN+rVV10 search near a path's top in the DFT code, with the learned potential PET-MAD choosing the steps (113 atoms): 43 s on one H200.", "rev-vdW-DF2 single point, with a search for lower electronic states, 7 runs (105 to 113 atoms): 42 to 199 s each on 16 vCPUs (AMD EPYC, Intel Xeon).", "optB88-vdW single point, with a search for lower electronic states, 7 runs (105 to 113 atoms): 45 to 111 s each on 16 vCPUs (AMD EPYC, Intel Xeon).", "HSE06-D3(BJ) single point, with a search for lower electronic states, 6 runs (105 to 113 atoms): 16 to 20 s each on one H200.", "ωB97M-V single point, with a search for lower electronic states, 6 runs (105 to 113 atoms): 41 to 56 s each on one H200.", "rev-vdW-DF2 single point of a molecule in the DFT code, with a search for lower electronic states, 2 runs (3 to 8 atoms): 15 to 18 s each on 8 vCPUs (AMD EPYC).", "optB88-vdW single point of a molecule in the DFT code, with a search for lower electronic states, 2 runs (3 to 8 atoms): 12 to 17 s each on 8 vCPUs (AMD EPYC).", "HSE06-D3(BJ) single point of a molecule in the DFT code, with a search for lower electronic states, 2 runs (3 to 8 atoms): 17 to 18 s each on 8 vCPUs (AMD EPYC).", "ωB97M-V single point of a molecule in the DFT code, with a search for lower electronic states, 2 runs (3 to 8 atoms): 50 to 63 s each on 8 vCPUs (AMD EPYC).", "r²SCAN+rVV10 force constants by finite differences in the DFT code, 6 runs (105 to 113 atoms): 178 to 1,571 s each on 16 vCPUs (AMD EPYC, Intel Xeon).", "r²SCAN+rVV10 force constants by finite differences in the DFT code, 2 runs (3 to 8 atoms): 59 to 162 s each on 8 vCPUs (AMD EPYC).", "HSE06-D3(BJ) single point, with a search for lower electronic states (113 atoms): 431 s on 16 vCPUs (AMD EPYC).", "ωB97M-V single point, with a search for lower electronic states (113 atoms): 2,189 s on 16 vCPUs (AMD EPYC)."]}